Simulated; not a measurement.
{"material": "amorphous Si₀.₆Zn₀.₄O₁.₆ on GaN", "family": "amorphous insulators on GaN and silicon carbide", "design": {"channel": "GaN", "host": "Si", "guest": "Zn", "share": 0.4, "nitrogen": 0}, "what": "one cell of amorphous Si₀.₆Zn₀.₄O₁.₆", "formula": "Zn19O75Si28", "method": "Quenched from the melt with the learned potential PET-MAD, which also gave the vibrations, and relaxed with its cell in r²SCAN (our DFT code). The gap with vibrations is from one snapshot, so its difference from the gap at rest is noisy. A gap is at Γ. It passes over one filled level for every 20 anions, and up to as many empty ones that are spread over fewer than ten atoms. The optical permittivity is from r²SCAN in VASP.", "check_against_measurements": {"summary": "Barriers for holes were compared with 18 photoemission values from three groups, mostly of simple oxides on GaN. A change of insulator within one group's values was 0.63 eV off, against 1.03 eV for predicting no change, but among the metal oxides alone it was hardly better than predicting no change. Barriers for electrons failed the same check (1.6 eV off, no better than no change), and oxynitrides, the interface's own dipole and the other properties are unchecked.", "properties": {"barrier for holes": {"bar": "missed, with an error in a change of 0.63 eV, where 0.5 was allowed and predicting no change gives 1.03", "least_change_taken_as_resolved": "0.65 eV"}}, "failed": {"barrier for electrons": "an error in a change of 1.63 eV, against a bar of 0.50 and 1.60 for predicting no change"}}, "known_limit": "Against 12 measured cases on GaN and SiC, ten of this method's conduction edges were within about 0.8 eV, as often high as low. MgO's was about 3 eV too low, and that of an oxide of Al and Ti 1.5 eV too high. So a change in the barrier for electrons between insulators was no better than predicting none.", "caveats": ["By our own rule, a cell is partly crystallised if its cations' strongest Bragg peak is over half a perfect crystal's. Glassy ones have 0.15 to 0.4 of it, and some lie between.", "The hybrid's gaps of these glasses can miss those of real films by about 2 eV either way. Silica's is 9.9 eV against a measured 8.9 (Afanas'ev and Stesmans, 2000), and MgO's barriers on GaN are 2.3 eV for holes and 0.1 for electrons, against a measured 1.2 and 2.8 (Supardan and colleagues, 2019)."], "quench_ps": 14.7, "partly_crystallised": false, "density_g_cm3": 3.109, "optical_permittivity_zz": 2.501, "gap_ev": {"r2scan": 3.469, "hse06": 4.743, "dielectric_dependent_pbe0": 7.066, "dielectric_dependent_pbe0_with_vibrations": 6.815}, "cations": {"Si": {"anions_around": 4.036, "median_bond_angstrom": 1.624}, "Zn": {"anions_around": 3.737, "median_bond_angstrom": 1.968}}, "largest_force_left_ev_angstrom": 0.036, "structure_from_learned_potential": {"lattice_angstrom": [[12.057, 0.0, 0.0], [0.0, 12.057, 0.0], [0.0, 0.0, 12.057]], "sites_fractional": [["O", 0.8275, 0.3019, 0.7702], ["O", 0.7782, 0.4617, 0.2441], ["O", 0.1577, 0.423, 0.9044], ["O", 0.4536, 0.7842, 0.6025], ["O", 0.7805, 0.906, 0.5043], ["O", 0.9388, 0.3366, 0.1545], ["O", 0.4358, 0.0817, 0.1473], ["Zn", 0.3582, 0.5603, 0.8119], ["O", 0.6255, 0.0666, 0.7277], ["O", 0.1192, 0.2963, 0.0797], ["O", 0.8085, 0.6575, 0.6224], ["O", 0.5757, 0.9848, 0.9309], ["O", 0.465, 0.6939, 0.8025], ["O", 0.4441, 0.1924, 0.7504], ["Si", 0.4056, 0.0182, 0.2621], ["O", 0.3978, 0.5938, 0.5213], ["Zn", 0.4387, 0.242, 0.1202], ["Si", 0.434, 0.1862, 0.4586], ["O", 0.6346, 0.8066, 0.2195], ["Zn", 0.2535, 0.8635, 0.9116], ["O", 0.9099, 0.1035, 0.8079], ["Zn", 0.1433, 0.4479, 0.7346], ["Zn", 0.0684, 0.4345, 0.1593], ["Si", 0.0082, 0.7761, 0.8587], ["Zn", 0.7826, 0.8173, 0.8937], ["Zn", 0.9177, 0.6332, 0.0572], ["Si", 0.1897, 0.2496, 0.5218], ["O", 0.9036, 0.1597, 0.5583], ["O", 0.01, 0.9908, 0.6491], ["Si", 0.8594, 0.2116, 0.8631], ["Si", 0.8532, 0.7013, 0.2803], ["Si", 0.9952, 0.0068, 0.7798], ["O", 0.2754, 0.018, 0.9618], ["O", 0.3595, 0.44, 0.3455], ["Zn", 0.9299, 0.6058, 0.7073], ["Zn", 0.4429, 0.3133, 0.8887], ["Si", 0.9969, 0.2156, 0.0757], ["O", 0.1778, 0.3168, 0.405], ["O", 0.9446, 0.8976, 0.8424], ["O", 0.8814, 0.8218, 0.3272], ["Zn", 0.9912, 0.4583, 0.928], ["O", 0.8057, 0.7072, 0.1488], ["Si", 0.6925, 0.774, 0.1034], ["O", 0.5809, 0.4903, 0.3484], ["Zn", 0.4671, 0.6981, 0.9738], ["O", 0.7173, 0.4744, 0.6916], ["Si", 0.3212, 0.8151, 0.1629], ["O", 0.7862, 0.2392, 0.3061], ["O", 0.8105, 0.0264, 0.3181], ["O", 0.6945, 0.8658, 0.7705], ["Zn", 0.196, 0.637, 0.0116], ["Si", 0.2074, 0.3194, 0.973], ["O", 0.7514, 0.8774, 0.0376], ["Si", 0.8002, 0.1293, 0.2289], ["Si", 0.2289, 0.4392, 0.372], ["O", 0.5386, 0.2301, 0.9883], ["O", 0.7448, 0.176, 0.9282], ["O", 0.5342, 0.7399, 0.4082], ["O", 0.1181, 0.0227, 0.8275], ["Zn", 0.1696, 0.7649, 0.6669], ["O", 0.2421, 0.5739, 0.6858], ["O", 0.2118, 0.739, 0.1586], ["Si", 0.5951, 0.9579, 0.7994], ["Si", 0.6617, 0.2763, 0.9753], ["O", 0.2875, 0.8197, 0.7584], ["O", 0.2023, 0.5107, 0.4816], ["O", 0.9025, 0.707, 0.9091], ["O", 0.2164, 0.7237, 0.5268], ["Si", 0.4854, 0.3948, 0.3229], ["Si", 0.2658, 0.6035, 0.5539], ["O", 0.3321, 0.3212, 0.0186], ["O", 0.6498, 0.3645, 0.8705], ["O", 0.8569, 0.4872, 0.0295], ["O", 0.9432, 0.265, 0.9543], ["O", 0.0298, 0.7351, 0.7321], ["Zn", 0.4303, 0.0007, 0.0061], ["O", 0.3236, 0.2194, 0.5316], ["O", 0.0643, 0.5669, 0.0616], ["Si", 0.7132, 0.5141, 0.3497], ["O", 0.1179, 0.7769, 0.933], ["Zn", 0.3298, 0.2926, 0.6958], ["O", 0.7522, 0.4832, 0.4782], ["O", 0.6062, 0.6263, 0.5732], ["Zn", 0.1143, 0.6488, 0.2405], ["O", 0.9794, 0.9833, 0.44], ["O", 0.4741, 0.9145, 0.7663], ["O", 0.337, 0.6095, 0.9622], ["Zn", 0.7552, 0.8159, 0.6231], ["O", 0.6921, 0.1114, 0.1554], ["Si", 0.8592, 0.9323, 0.4007], ["O", 0.3702, 0.8382, 0.0356], ["O", 0.6175, 0.7066, 0.019], ["Si", 0.5506, 0.1656, 0.6748], ["O", 0.9932, 0.4865, 0.7718], ["Si", 0.1676, 0.0913, 0.9331], ["O", 0.1623, 0.4935, 0.2696], ["O", 0.4221, 0.7506, 0.226], ["O", 0.5004, 0.9378, 0.3136], ["O", 0.3036, 0.9336, 0.2284], ["O", 0.1777, 0.3176, 0.6376], ["O", 0.5159, 0.1292, 0.5486], ["O", 0.9632, 0.6298, 0.2667], ["O", 0.0717, 0.1056, 0.0259], ["Si", 0.5236, 0.8071, 0.2942], ["Si", 0.4958, 0.6845, 0.5234], ["Si", 0.7049, 0.3541, 0.747], ["Si", 0.8215, 0.404, 0.1299], ["O", 0.634, 0.2733, 0.6667], ["Si", 0.7201, 0.5583, 0.5872], ["O", 0.3882, 0.4102, 0.7811], ["O", 0.4981, 0.2945, 0.415], ["Zn", 0.6891, 0.0254, 0.0338], ["O", 0.9127, 0.1356, 0.1492], ["O", 0.502, 0.3535, 0.2012], ["O", 0.3857, 0.1098, 0.3588], ["Zn", 0.8286, 0.2095, 0.4427], ["Si", 0.0013, 0.0708, 0.5393], ["O", 0.7507, 0.6445, 0.3471], ["O", 0.2008, 0.2133, 0.8876], ["Si", 0.4192, 0.7971, 0.7321], ["O", 0.1176, 0.137, 0.5179], ["O", 0.7216, 0.3299, 0.0805]]}, "structure_after_r2scan": {"lattice_angstrom": [[11.805, -0.193, 0.271], [-0.193, 12.298, 0.091], [0.271, 0.091, 11.889]], "sites_fractional": [["O", 0.8343, 0.3043, 0.7633], ["O", 0.779, 0.4581, 0.2467], ["O", 0.1621, 0.4194, 0.902], ["O", 0.452, 0.7782, 0.6034], ["O", 0.7737, 0.9064, 0.5022], ["O", 0.9358, 0.3359, 0.149], ["O", 0.4222, 0.0848, 0.1518], ["Zn", 0.3618, 0.5558, 0.8179], ["O", 0.6318, 0.0723, 0.7252], ["O", 0.1218, 0.2919, 0.0797], ["O", 0.8109, 0.6605, 0.6263], ["O", 0.5779, 0.9828, 0.9295], ["O", 0.4762, 0.7014, 0.8071], ["O", 0.4472, 0.1947, 0.755], ["Si", 0.3993, 0.016, 0.2683], ["O", 0.399, 0.5933, 0.5135], ["Zn", 0.4347, 0.2424, 0.1257], ["Si", 0.4329, 0.1823, 0.462], ["O", 0.6403, 0.8141, 0.2167], ["Zn", 0.2499, 0.865, 0.9186], ["O", 0.9148, 0.1077, 0.8029], ["Zn", 0.1423, 0.4468, 0.7312], ["Zn", 0.0708, 0.4306, 0.1591], ["Si", 0.0018, 0.7838, 0.8608], ["Zn", 0.7504, 0.7905, 0.8917], ["Zn", 0.9158, 0.6282, 0.0492], ["Si", 0.1873, 0.2461, 0.5314], ["O", 0.8967, 0.1552, 0.5551], ["O", 0.9959, 0.9845, 0.6445], ["Si", 0.8655, 0.2144, 0.8558], ["Si", 0.8542, 0.7047, 0.2812], ["Si", 0.9968, 0.0096, 0.7762], ["O", 0.2741, 0.0192, 0.9548], ["O", 0.3572, 0.4356, 0.3492], ["Zn", 0.931, 0.6135, 0.7164], ["Zn", 0.4542, 0.3139, 0.8866], ["Si", 0.9961, 0.2165, 0.0683], ["O", 0.1723, 0.3138, 0.4145], ["O", 0.9512, 0.9055, 0.8513], ["O", 0.881, 0.8248, 0.3236], ["Zn", 0.994, 0.4556, 0.9293], ["O", 0.8152, 0.7128, 0.1464], ["Si", 0.7064, 0.7833, 0.1026], ["O", 0.5786, 0.4868, 0.353], ["Zn", 0.4707, 0.7049, 0.9757], ["O", 0.718, 0.4767, 0.6955], ["Si", 0.3197, 0.8155, 0.1683], ["O", 0.7718, 0.23, 0.3061], ["O", 0.8022, 0.0213, 0.3113], ["O", 0.697, 0.8702, 0.7672], ["Zn", 0.1937, 0.6435, 0.0141], ["Si", 0.2151, 0.3208, 0.9709], ["O", 0.7672, 0.8827, 0.0298], ["Si", 0.7891, 0.1253, 0.2257], ["Si", 0.2237, 0.4352, 0.3787], ["O", 0.5351, 0.2181, 0.9899], ["O", 0.7481, 0.1751, 0.9268], ["O", 0.54, 0.7453, 0.4075], ["O", 0.1254, 0.0379, 0.8081], ["Zn", 0.1769, 0.7661, 0.667], ["O", 0.2476, 0.5727, 0.6901], ["O", 0.2104, 0.735, 0.1643], ["Si", 0.5991, 0.9614, 0.7952], ["Si", 0.6613, 0.2675, 0.9785], ["O", 0.2892, 0.814, 0.7666], ["O", 0.1971, 0.5067, 0.4888], ["O", 0.8909, 0.707, 0.9034], ["O", 0.2146, 0.7161, 0.525], ["Si", 0.4842, 0.3922, 0.3217], ["Si", 0.2654, 0.6007, 0.5547], ["O", 0.3384, 0.3276, 0.02], ["O", 0.6507, 0.3562, 0.8719], ["O", 0.8507, 0.4847, 0.0257], ["O", 0.9488, 0.2694, 0.946], ["O", 0.029, 0.746, 0.7321], ["Zn", 0.4299, 0.0112, 0.0063], ["O", 0.3228, 0.2188, 0.5396], ["O", 0.061, 0.5614, 0.0624], ["Si", 0.7129, 0.515, 0.3513], ["O", 0.109, 0.7764, 0.9397], ["Zn", 0.326, 0.2897, 0.7092], ["O", 0.7553, 0.4897, 0.4794], ["O", 0.6067, 0.6263, 0.5746], ["Zn", 0.1157, 0.6404, 0.2534], ["O", 0.9767, 0.9899, 0.4295], ["O", 0.4771, 0.9178, 0.7586], ["O", 0.3389, 0.6119, 0.9669], ["Zn", 0.7611, 0.8138, 0.6222], ["O", 0.6828, 0.1048, 0.1504], ["Si", 0.8554, 0.9337, 0.3942], ["O", 0.3694, 0.8438, 0.0378], ["O", 0.6316, 0.7189, 0.0114], ["Si", 0.5552, 0.1678, 0.6744], ["O", 0.9939, 0.4938, 0.7737], ["Si", 0.1722, 0.0957, 0.9204], ["O", 0.1575, 0.4871, 0.2756], ["O", 0.4234, 0.7547, 0.2272], ["O", 0.4997, 0.9402, 0.311], ["O", 0.2976, 0.9271, 0.2391], ["O", 0.1728, 0.3123, 0.6481], ["O", 0.5187, 0.1307, 0.5493], ["O", 0.9614, 0.6312, 0.2806], ["O", 0.0691, 0.1101, 0.0124], ["Si", 0.5249, 0.8131, 0.2943], ["Si", 0.4987, 0.684, 0.5227], ["Si", 0.7101, 0.354, 0.7445], ["Si", 0.8176, 0.4004, 0.1296], ["O", 0.6412, 0.2759, 0.6612], ["Si", 0.7219, 0.5619, 0.59], ["O", 0.3964, 0.411, 0.7807], ["O", 0.497, 0.2885, 0.408], ["Zn", 0.701, 0.0223, 0.0253], ["O", 0.907, 0.1376, 0.144], ["O", 0.501, 0.3584, 0.1958], ["O", 0.3802, 0.1011, 0.37], ["Zn", 0.8198, 0.2016, 0.4412], ["Si", 0.9942, 0.068, 0.5361], ["O", 0.7427, 0.6451, 0.3419], ["O", 0.2185, 0.2178, 0.8825], ["Si", 0.4239, 0.7978, 0.7356], ["O", 0.1166, 0.1328, 0.5255], ["O", 0.7179, 0.3227, 0.0835]]}, "run_times": ["r²SCAN and HSE06 on the channel's crystal in our DFT code (4 atoms): 11 s on 16 vCPUs (Intel Xeon).", "melt, quench and vibrations of the glass with PET-MAD, 6 runs (122 atoms): 2,697 to 2,878 s each on 4 vCPUs (AMD EPYC).", "r²SCAN relaxation of the glass in our DFT code, 6 runs (122 atoms): 126 to 571 s each on 16 vCPUs (AMD EPYC).", "levels of the glass in our DFT code, once with HSE06 and twice with dielectric-dependent PBE0, 6 runs (122 atoms): 327 to 567 s each on 16 vCPUs (AMD EPYC, Intel Xeon).", "melt and quench of the insulator on the channel with PET-MAD, 10 runs (307 atoms): 1,372 to 2,188 s each on 16 vCPUs (AMD EPYC, Intel Xeon).", "r²SCAN relaxation of the stack in our DFT code, 10 runs (397 atoms): 341 to 829 s each on 16 vCPUs (AMD EPYC, Intel Xeon)."]}